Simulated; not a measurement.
{"formula": "YIn(AsO4)2", "space_group": "I-4m2", "property": "spin–orbit splittings at the band edges", "method": {"name": "r²SCAN with spin–orbit coupling", "program": "dft", "known_error": "In our tests on 11 semiconductors with no atom heavier than tellurium, r²SCAN's split-off energies were typically 5% under the measured ones (in Carrier and Wei, arXiv:cond-mat/0403409), while its gaps are usually too narrow, and its spin splittings have had only one test against measurement (Sakano et al., arXiv:1205.3005)."}, "notes": ["The bands, and so the gap, were made self-consistent with spin–orbit coupling, with no atom moved.", "Coordinates of k are in the reciprocal axes of the conventional cell.", "The remaining notes are on the crystal's structure and ground state.", "The gap in r²SCAN is typically 20 to 30% too narrow, by our tests."], "values": {"r²SCAN_gap_without_the_coupling_eV": 3.35, "r²SCAN_gap_with_the_coupling_eV": 3.35, "valence_top_at": "near k = (0, 0, 0.17)", "conduction_bottom_at": "Γ", "valence_spin_splitting_meV": 0, "conduction_spin_splitting_meV": 0, "conduction_spin_splitting_coefficient_α_eV_Å": "under 0.05"}, "structure": {"cell": {"a": 6.975, "c": 6.228}, "sites": [["Y", "2a", 0, 0, 0], ["In", "2c", 0, 0.5, 0.25], ["As", "2b", 0, 0, 0.5], ["As", "2d", 0, 0.5, 0.75], ["O", "8i", 0.1842, 0, 0.6769], ["O", "8i", 0.3198, 0, 0.0698]], "relaxed_in": "r²SCAN", "starting_structure": "a calculated one, made by putting other elements into a structure from the Materials Project or the Crystallography Open Database and relaxing it with the learned potential PET-OMat"}, "ground_state": {"method": "r²SCAN", "program": "dft", "energy_above_hull_meV_per_atom": 27, "magnetic_order": "none"}, "notes_on_the_results": {"notes": ["Without the coupling, neither edge is a threefold level that lies clear of the other bands, so no split-off energy is given.", "Spins at the valence edge: the band's two branches lie within 1 meV of each other. The edge lies 0.168 Å⁻¹ from Γ, where time reversal makes them meet, and 5.8 meV higher than the band there. That is more than the splitting, so the edge has been moved by something else, and no linear coefficient describes it.", "Spins at the conduction edge: the band's two branches lie within 1 meV of each other. Near Γ they have no splitting that is linear in k, or one with a coefficient under 0.05 eV Å."]}, "run_times": {"this_property": ["r²SCAN+SOC single point with band energies (12 atoms, 4×4×4 k-mesh, with a search for the band edges over many further k-points): 16 s on 16 vCPUs (AMD EPYC)."]}}